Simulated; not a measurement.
{"material": "amorphous SiO₂/largely crystalline HfO₂ with an oxide layer of 75% Hg and 25% Ta", "family": "dipole layers between amorphous silica and largely crystalline hafnia", "design": {"dopant": "Hg", "codopant": "Ta", "share": 25}, "added_cations_1e14_per_cm2": {"Hg": 5.44, "Ta": 1.81}, "method": "Learned potentials made this structure. NEP89 quenched the two films, and PET-MAD relaxed them, and then, with every mass set to 25 u, melted the middle of the stack at 5000 K, held it at 3200 K for 4.5 ps, cooled it to 1400 K in 9 ps and then to 100 K, and relaxed it. r²SCAN at 500 eV (PAW, Γ point, dipole correction) then relaxed it for up to 12 steps, towards 0.12 eV/Å. Atoms tagged 0 stayed where the potentials put them, and those tagged 2 moved as one body. The undoped stacks' and crystalline oxides' values were calculated beforehand in the DFT code, with the same PAW files. A threshold shift is the vacuum step of a blank, which is the same stack with a layer of HfO₂, less this stack's.", "check_against_measurements": "This method missed its check: for six elements, differences between mean shifts were 0.32 V off, where 0.25 was allowed and predicting no change gives 0.44. That supports a large change's direction, and not its size. The other quantities are unchecked. No measured shift was compared for Hg.", "limits": "There is no silicon channel, gate metal or fixed charge, and the layer was put at the interface by hand. The potentials have no explicit long-range electrostatics. PET-MAD's energies favour large dipoles more than r²SCAN's do, so it probably exaggerates differences between layers. The slab's free faces can set its gap. The melt's height is fixed by an assumed volume for each oxide, which the added thickness mostly repeats.", "note": "This is one small glass. Its step scatters from glass to glass by 0.6 to 1.2 V, depending on the layer, so only the mean of many is a prediction. A state's shares are as the DFT code divides it among the atoms, and another division would give other shares.", "zero_of_the_shifts": "The blank only adds HfO₂ to HfO₂, which should shift nothing, yet its vacuum step lies 0.26 ± 0.05 V from that of the stack with no layer, for an unknown cause. So the zero of these shifts is unsure by about that much, and those from the blank were mostly more negative than the measured ones.", "r2SCAN": {"vacuum_step_hafnia_less_silica_eV": -1.26, "slab_gap_eV": 2.768, "highest_filled_state_shares": {"Si": 0.0, "O": 0.89, "Hf": 0.04, "Hg": 0.07, "Ta": 0.0}, "lowest_empty_state_shares": {"Si": 0.0, "O": 0.5, "Hf": 0.04, "Hg": 0.43, "Ta": 0.03}, "threshold_shift_V": -0.673, "largest_force_left_eV_per_angstrom": 0.039, "dopants": {"Hg": {"effective_coordination_number": 2.77, "oxygen_bond_angstrom": 2.101, "share_of_its_oxygens_on_Si": 0.14, "share_of_its_oxygens_on_Hf": 0.64}, "Ta": {"effective_coordination_number": 5.12, "oxygen_bond_angstrom": 1.954, "share_of_its_oxygens_on_Si": 0.27, "share_of_its_oxygens_on_Hf": 0.55}}, "Si_O_Si_bridges": 45, "oxygens_on_one_Si": 6, "O_O_bonds": 0}, "structure_from_the_learned_potentials": {"cell_angstrom": [10.5, 10.5, 29.0], "elements": "Si O O O O Si Si O O O Si O Si O O Si Si O Si Si O O O O O O O Si O O Si O O O O O O O Si O Si Si O O Si O Si O O O O Si O O O O Si O O O Si O O Si O O Si O O Si Si Si O Hf Hf O O O O O O O O Hf O Hf O O O O O Hf O Hf O Hf O O O O O Hf Hf O O Hf Hf O O O O O Hf Hf O O O O Hf Hf O O O O Hf Hf O O O O Hf Hf O O Hf Hf O Hf Hf O O O Hf O Hg Hg O Hg O Hg O Hg Hg O O O Ta Ta O O O O O", "tags": "0000010110110111001010101011001011000011011001010110110111100001101001002212221211111122212121211221211122121112221111221221121112222221122122111111111111111111111", "positions_angstrom": [[2.89, 8.423, 5.654], [7.888, 6.806, 6.002], [8.286, 2.009, 6.98], [9.665, 8.575, 5.506], [4.387, 8.602, 5.078], [8.258, 1.908, 13.255], [6.776, 9.222, 8.535], [4.137, 3.359, 9.671], [8.351, 4.952, 15.661], [8.072, 8.752, 7.671], [10.328, 8.638, 11.069], [1.909, 3.844, 10.909], [1.938, 3.24, 6.721], [7.356, 0.003, 9.392], [8.202, 6.182, 13.292], [9.305, 6.119, 9.689], [1.843, 8.073, 8.195], [3.144, 2.26, 6.241], [7.906, 7.162, 12.037], [1.388, 6.0, 6.195], [6.17, 2.094, 10.383], [4.971, 0.527, 5.488], [1.179, 8.367, 11.938], [1.742, 9.541, 5.296], [8.0, 6.343, 10.632], [8.966, 5.626, 8.19], [10.15, 7.523, 9.855], [7.751, 4.857, 14.097], [0.643, 9.047, 7.654], [0.4, 2.81, 6.416], [0.412, 1.114, 9.967], [2.182, 4.626, 5.958], [3.966, 8.548, 11.564], [9.714, 1.408, 13.704], [7.006, 9.18, 5.243], [5.868, 2.868, 5.933], [1.496, 6.551, 7.727], [10.315, 5.756, 5.898], [2.57, 7.77, 11.296], [6.02, 8.328, 9.683], [8.16, 8.385, 6.077], [6.901, 0.73, 10.789], [8.039, 1.186, 11.816], [10.125, 0.452, 6.026], [8.85, 5.644, 6.567], [2.036, 1.44, 9.902], [0.329, 9.528, 6.116], [2.319, 8.046, 9.708], [4.987, 1.571, 7.992], [10.298, 2.299, 10.902], [2.744, 6.302, 11.898], [9.874, 1.693, 6.998], [10.482, 10.154, 10.507], [5.878, 10.225, 11.524], [2.157, 7.042, 5.218], [6.405, 7.728, 12.199], [5.53, 8.681, 11.218], [8.49, 2.076, 16.473], [10.1, 4.866, 10.285], [5.635, 9.435, 7.408], [4.702, 1.822, 6.4], [6.578, 3.609, 8.294], [3.113, 8.473, 7.271], [0.29, 3.797, 11.238], [9.006, 8.383, 11.999], [1.97, 3.516, 8.306], [2.574, 2.989, 9.701], [10.328, 1.296, 8.482], [8.047, 4.34, 6.102], [5.482, 2.686, 9.08], [7.188, 3.207, 6.824], [5.518, 9.542, 5.795], [3.491, 2.126, 22.094], [10.49, 0.656, 23.487], [2.142, 4.898, 13.183], [6.987, 2.125, 22.099], [5.236, 4.613, 23.864], [5.242, 7.054, 23.915], [5.193, 5.983, 19.736], [5.243, 9.862, 23.86], [0.289, 4.285, 12.766], [8.698, 3.516, 20.189], [3.509, 3.543, 18.352], [3.449, 10.028, 19.76], [3.535, 0.992, 18.22], [8.769, 7.533, 18.669], [10.488, 4.654, 21.907], [10.485, 7.377, 22.102], [10.496, 9.905, 21.903], [3.737, 8.618, 18.17], [1.743, 9.86, 23.858], [5.385, 7.519, 18.455], [3.488, 4.654, 21.908], [3.459, 4.812, 19.852], [10.489, 2.128, 22.101], [7.098, 4.899, 19.849], [8.701, 8.75, 20.302], [3.489, 7.375, 22.104], [8.737, 4.613, 23.862], [8.789, 6.068, 20.1], [6.993, 7.373, 22.096], [0.079, 4.958, 19.691], [0.054, 10.152, 19.773], [5.036, 6.024, 16.913], [1.743, 1.801, 23.91], [3.492, 0.655, 23.485], [5.149, 2.208, 18.591], [8.735, 7.058, 23.922], [1.741, 8.824, 20.243], [8.221, 9.786, 15.803], [1.684, 8.983, 15.975], [3.495, 9.9, 21.903], [6.989, 5.907, 23.491], [8.737, 3.243, 22.389], [5.322, 3.465, 20.244], [10.187, 8.898, 18.224], [7.242, 6.168, 18.02], [10.233, 6.25, 17.998], [6.988, 0.658, 23.49], [8.738, 8.493, 22.387], [5.242, 0.725, 20.03], [1.736, 4.61, 23.863], [8.743, 9.866, 23.855], [1.905, 5.967, 19.459], [8.861, 2.224, 18.458], [1.738, 8.491, 22.386], [5.331, 0.198, 15.96], [1.786, 0.796, 19.959], [0.032, 1.062, 18.202], [5.237, 1.806, 23.917], [5.238, 3.245, 22.389], [5.242, 8.491, 22.388], [1.733, 7.052, 23.916], [6.99, 9.903, 21.906], [10.484, 5.906, 23.492], [6.976, 10.149, 19.799], [1.709, 3.539, 20.244], [1.74, 3.243, 22.387], [3.486, 5.905, 23.494], [5.512, 3.052, 16.545], [8.737, 1.806, 23.916], [6.99, 4.651, 21.908], [1.768, 2.226, 18.438], [8.712, 0.758, 19.914], [0.008, 5.23, 15.902], [10.247, 9.582, 15.807], [7.02, 8.714, 18.292], [4.132, 2.976, 15.051], [0.002, 3.576, 18.245], [0.509, 1.992, 15.082], [1.939, 2.278, 16.394], [1.684, 7.614, 17.87], [3.433, 10.029, 15.949], [7.017, 3.695, 18.22], [8.118, 3.551, 13.226], [7.045, 1.435, 14.23], [6.426, 4.848, 16.619], [7.139, 0.768, 16.017], [5.28, 8.684, 20.236], [6.214, 4.893, 14.654], [6.892, 1.032, 18.11], [3.11, 3.231, 13.385], [1.798, 5.539, 14.987]]}, "structure_after_r2SCAN": {"cell_angstrom": [10.5, 10.5, 29.0], "elements": "Si O O O O Si Si O O O Si O Si O O Si Si O Si Si O O O O O O O Si O O Si O O O O O O O Si O Si Si O O Si O Si O O O O Si O O O O Si O O O Si O O Si O O Si O O Si Si Si O Hf Hf O O O O O O O O Hf O Hf O O O O O Hf O Hf O Hf O O O O O Hf Hf O O Hf Hf O O O O O Hf Hf O O O O Hf Hf O O O O Hf Hf O O O O Hf Hf O O Hf Hf O Hf Hf O O O Hf O Hg Hg O Hg O Hg O Hg Hg O O O Ta Ta O O O O O", "tags": "0000010110110111001010101011001011000011011001010110110111100001101001002212221211111122212121211221211122121112221111221221121112222221122122111111111111111111111", "positions_angstrom": [[2.89, 8.423, 5.654], [7.888, 6.806, 6.002], [8.286, 2.009, 6.98], [9.665, 8.575, 5.506], [4.387, 8.602, 5.078], [8.573, 1.781, 13.069], [6.776, 9.222, 8.535], [4.17, 3.363, 9.66], [8.67, 4.652, 15.432], [8.072, 8.752, 7.671], [10.391, 8.639, 11.055], [1.979, 3.862, 10.886], [1.938, 3.24, 6.721], [7.346, 0.02, 9.336], [8.323, 6.083, 13.178], [9.35, 6.142, 9.669], [1.843, 8.073, 8.195], [3.144, 2.26, 6.241], [7.97, 7.143, 12.005], [1.388, 6.0, 6.195], [6.19, 2.077, 10.398], [4.971, 0.527, 5.488], [1.24, 8.339, 11.926], [1.742, 9.541, 5.296], [8.026, 6.38, 10.572], [8.966, 5.626, 8.19], [10.202, 7.544, 9.823], [8.002, 4.672, 13.899], [0.643, 9.047, 7.654], [0.4, 2.81, 6.416], [0.449, 1.128, 9.955], [2.182, 4.626, 5.958], [4.021, 8.564, 11.567], [10.059, 1.316, 13.434], [7.006, 9.18, 5.243], [5.868, 2.868, 5.933], [1.496, 6.551, 7.727], [10.315, 5.756, 5.898], [2.639, 7.761, 11.28], [6.053, 8.33, 9.699], [8.16, 8.385, 6.077], [6.954, 0.714, 10.754], [8.217, 1.084, 11.648], [10.125, 0.452, 6.026], [8.85, 5.644, 6.567], [2.077, 1.438, 9.88], [0.329, 9.528, 6.116], [2.366, 8.039, 9.697], [4.987, 1.571, 7.992], [10.363, 2.356, 10.856], [2.859, 6.293, 11.864], [9.874, 1.693, 6.998], [10.561, 10.159, 10.509], [5.97, 10.215, 11.548], [2.157, 7.042, 5.218], [6.472, 7.71, 12.213], [5.591, 8.676, 11.24], [8.973, 1.735, 16.286], [10.16, 4.928, 10.327], [5.635, 9.435, 7.408], [4.702, 1.822, 6.4], [6.578, 3.609, 8.294], [3.113, 8.473, 7.271], [0.364, 3.837, 11.242], [9.07, 8.366, 11.984], [1.97, 3.516, 8.306], [2.612, 2.984, 9.679], [10.328, 1.296, 8.482], [8.047, 4.34, 6.102], [5.507, 2.671, 9.085], [7.188, 3.207, 6.824], [5.518, 9.542, 5.795], [3.978, 1.705, 21.882], [10.977, 0.234, 23.275], [2.385, 4.795, 13.105], [7.473, 1.704, 21.887], [5.722, 4.192, 23.652], [5.728, 6.633, 23.703], [5.668, 5.578, 19.58], [5.729, 9.441, 23.648], [0.466, 4.286, 12.782], [9.174, 3.101, 19.963], [3.984, 3.114, 18.14], [3.924, 9.607, 19.542], [4.017, 0.561, 17.983], [9.233, 7.104, 18.472], [10.974, 4.232, 21.695], [10.972, 6.956, 21.89], [10.983, 9.484, 21.691], [4.226, 8.208, 17.961], [2.23, 9.439, 23.646], [5.857, 7.105, 18.279], [3.975, 4.233, 21.696], [3.938, 4.395, 19.639], [10.975, 1.707, 21.889], [7.56, 4.484, 19.652], [9.197, 8.331, 20.088], [3.976, 6.954, 21.892], [9.223, 4.192, 23.65], [9.25, 5.649, 19.906], [7.48, 6.952, 21.884], [0.554, 4.53, 19.488], [0.535, 9.705, 19.552], [5.397, 5.562, 16.824], [2.23, 1.38, 23.698], [3.978, 0.234, 23.273], [5.624, 1.794, 18.384], [9.222, 6.636, 23.71], [2.225, 8.404, 20.02], [8.737, 9.489, 15.525], [2.179, 8.631, 15.779], [3.982, 9.478, 21.692], [7.476, 5.486, 23.279], [9.224, 2.822, 22.177], [5.789, 3.047, 20.039], [10.662, 8.452, 17.993], [7.68, 5.753, 17.818], [10.68, 5.803, 17.82], [7.474, 0.236, 23.278], [9.225, 8.072, 22.175], [5.725, 0.313, 19.813], [2.223, 4.188, 23.651], [9.23, 9.445, 23.643], [2.389, 5.548, 19.215], [9.357, 1.8, 18.265], [2.225, 8.07, 22.174], [5.878, -0.317, 15.721], [2.266, 0.377, 19.728], [0.507, 0.621, 17.988], [5.723, 1.385, 23.705], [5.725, 2.824, 22.177], [5.728, 8.07, 22.176], [2.219, 6.631, 23.704], [7.476, 9.482, 21.694], [10.971, 5.484, 23.28], [7.456, 9.734, 19.587], [2.195, 3.125, 20.032], [2.226, 2.822, 22.175], [3.973, 5.484, 23.282], [5.941, 2.615, 16.297], [9.224, 1.385, 23.704], [7.477, 4.23, 21.696], [2.251, 1.798, 18.214], [9.187, 0.332, 19.705], [0.313, 4.822, 15.729], [10.761, 9.275, 15.634], [7.497, 8.298, 18.083], [4.491, 2.704, 14.84], [0.489, 3.146, 18.043], [0.879, 1.701, 14.87], [2.359, 1.844, 16.157], [2.176, 7.152, 17.583], [3.952, 9.617, 15.746], [7.414, 3.28, 18.019], [8.389, 3.419, 12.963], [7.437, 1.273, 14.107], [6.803, 4.439, 16.447], [7.611, 0.423, 15.811], [5.766, 8.272, 20.028], [6.49, 4.604, 14.494], [7.37, 0.617, 17.885], [3.373, 3.136, 13.262], [2.13, 5.355, 14.949]]}, "run_times": ["melt and quench of 2 cells with the learned potential PET-MAD, 64 runs (163 atoms): 2,090 to 4,747 s each on 4 vCPUs (AMD EPYC, Intel Xeon).", "r²SCAN relaxation, 121 runs (163 atoms): 178 to 1,068 s each on 16 vCPUs (AMD EPYC, Intel Xeon).", "HSE06 single point, 3 runs (163 atoms): 569 to 988 s each on 16 vCPUs (AMD EPYC, Intel Xeon)."]}